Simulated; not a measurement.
{"formula": "BaNi2S4", "space_group": "P2_1/m", "property": "surface energy and band edges", "of": {"face": "(1 0 0)", "terminations": ["Ba, with 2 S at 0.47 Å beneath it as cut", "S, with S at 1.12 Å and 2 Ni at 1.28 Å beneath it as cut"]}, "method": {"name": "r²SCAN on a slab, with HSE06 for the band edges that are marked so", "program": "dft", "known_error": "In our tests on ten faces, ionisation energies were on average 0.4 eV off in HSE06 and 0.8 in r²SCAN, and up to 1.1 and 1.7 too low (MgO), and seven faces' affinities 0.3 and 0.4 eV off on average, and up to 0.9 and 1.2; the surface energy is untested."}, "notes": ["The slab has no spin, so any moment that Ni would take up at the face is left out.", "The band edges are the crystal's own, and leave out the face's states in the gap, which either side may hold.", "The cut breaks 10.7 Ba–S (3.17 to 3.29 Å) and 4.3 Ni–S (2.20 Å) bonds per nm², besides 2.1 Ni–S (3.01 Å) contacts, for the two new faces together.", "The slab's two sides differ, so its energy and stress are their means, and any pair of numbers is in the order of the terminations.", "The slab is bare and stoichiometric. A learned potential (PET-OMat) chose its cut and starting positions, from which r²SCAN relaxed it, with its middle held. A reconstruction may have been missed."], "caution": "Some of these results are doubtful; see the notes after them.", "structure": {"cell": {"a": 6.495, "b": 6.515, "c": 7.145, "beta": 109.43}, "sites": [["Ba", "2e", 0.2825, 0.25, 0.4927], ["Ni", "2a", 0, 0, 0], ["Ni", "2e", 0.5125, 0.25, 0.0079], ["S", "2e", 0.0254, 0.25, 0.8004], ["S", "2e", 0.7909, 0.25, 0.5134], ["S", "4f", 0.3595, 0.0034, 0.1237]], "relaxed_in": "r²SCAN", "starting_structure": "a guess, made by putting other elements into another crystal's structure, and relaxing or resizing it with learned potentials", "slab": {"atoms": 84, "thickness_A": 18.4, "surface_cell": {"a": 7.14, "b": 13.03, "gamma": 90.0}}}, "values": {"mean_surface_energy_J_per_m2": 0.67, "ionisation_energy_eV": [3.7, 5.43], "electron_affinity_eV": [2.93, 4.66], "ionisation_energy_hse06_eV": [4.63, 6.14], "electron_affinity_hse06_eV": [2.65, 4.16], "filled_surface_states_above_valence_top_eV": 0.21, "empty_surface_states_below_conduction_bottom_eV": 0.14, "mean_tensile_surface_stress_averaged_over_directions_N_per_m": 0.4, "outer_atoms_move_out_from_slab_middle_A": [{"Ba": -0.29}, {"S": {"least": -0.19, "greatest": 0.31}}]}, "ground_state": {"method": "r²SCAN", "program": "dft", "energy_above_hull_meV_per_atom": 33, "magnetic_order": "none"}, "notes_on_the_results": {"notes": ["Relaxing forms new Ni–S bonds of 2.23 Å in place of severed ones, and doubles the face's cell.", "It moves S atoms by up to 3.2 Å, so the values are of a face that has rearranged, and may no longer end as it was cut.", "Another cut of this face, which the learned potential puts about as low or lower, wasn't calculated to the end or failed a check.", "The remaining notes are on the crystal's structure and ground state.", "At its size, the gap in r²SCAN is typically 20 to 40% too narrow, by our tests, and can be under half the real one."]}, "run_times": {"this_property": ["The learned potential PET-OMat, first guess at the structure, which DFT may not use (14 atoms): 8 s on 4 vCPUs (Intel Xeon).", "The learned potential PET-OMat, screening and relaxations of candidate slabs, 3 runs (at most 128 atoms): from 81 s (1 face) to 12 min (16 faces) on 16 vCPUs, summing to 15 min.", "r²SCAN single point, 31 runs: from 14 s (56 atoms, 6 k-points, cell with vacuum) to 5.5 min (84 atoms, 45 k-points, cell with vacuum) on 16 vCPUs, summing to 44 min.", "r²SCAN single point, 4 runs: from 36 s (14 atoms, 5×5×5 k-mesh) to 1.8 min (14 atoms, 120 k-points) on 4 vCPUs (Intel Xeon), summing to 3.8 min.", "r²SCAN relaxation in a fixed cell, 10 runs (cell with vacuum): from 29 s (42 atoms, 16 k-points, 5 steps) to 4.5 min (56 atoms, 8 k-points, 18 steps) on 16 vCPUs, summing to 19 min.", "r²SCAN single point with band energies, 5 runs (cell with vacuum): from 29 s (42 atoms, 25 k-points, bands at 16 k-points) to 5.5 min (84 atoms, 15 k-points, bands at 14 k-points) on 16 vCPUs, summing to 14 min.", "r²SCAN single point with band energies, 2 runs (14 atoms, bands at 1 k-point): 23 s (48 k-points) and 28 s (80 k-points) on 4 vCPUs (Intel Xeon).", "HSE06 single point with band energies (14 atoms, 48 k-points, bands at 4 k-points): 26 s on 16 vCPUs (Intel Xeon).", "HSE06 single point, 5 runs (cell with vacuum): from 37 s (28 atoms, 9 k-points) to 7.2 min (56 atoms, 6 k-points) on 16 vCPUs, summing to 14 min.", "Together these used 29 vCPU-hours.", "These runs were for 8 cuts of its faces together."]}}